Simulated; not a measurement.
{"film": "amorphous In–Ga–Zn oxide (In:Ga:Zn = 1:3:2)", "defect": "an oxygen vacancy", "series": "Oxygen vacancies in amorphous In–Ga–Zn oxide (In:Ga:Zn = 1:3:2), from site to site", "method": "Plane-wave PAW DFT in our DFT code, at the one k-point (¼, ¼, ¼) and at the film's own fixed lattice. r²SCAN found the structures, with the middle of a smooth cutoff at 330 eV in the searches and then at 540 eV. HSE06, DD-PBE0 and HISS are single points at those structures, at 510 eV. DD-PBE0 has 1/ε∞ = 0.294 of exact exchange, by the film's calculated ε∞, and HISS is a double range-separated hybrid. An even number of electrons was relaxed without spin, and then tested for a lower magnetic state in r²SCAN, but in the hybrids only at saddles with a narrow gap. \"HSE06, relaxed\" is no single point, but has each structure converged again in HSE06. At each charge DFT relaxed starting structures about the site, and for a full shell that stayed there a learned potential proposed more. The lowest form at the site was taken, which needn't be the lowest in the cell. Where hops were searched, it then settled, step by step, into any lower minimum that it reaches with its electrons kept, either over less than 0.2 eV or, if that minimum is no hop away, by a way no higher than its lowest hop. Values are for the settled form unless they say otherwise. A vacancy lies at that O site of the perfect film which is left over when all O are matched to those by the least movement, so it can move while trapped electrons stay on some of the same metals. An ionised one often settles at another site, and its main level then includes that move. Annealing, which wasn't done, would let an ionised one find lower sites and the glass close up further about it, and so raise its levels. A formation energy has the Fermi level at the conduction edge, counts O from ½O₂ and H from ½H₂ at rest, and has Kumagai and Oba's correction for a charge's images. A level (q/q′) is the Fermi level at which those charges tie. Levels are counted from the same method's conduction edge in the perfect cell, with its atoms at rest, so a negative one is in the gap and a positive one in the band. That edge is at Γ, from a 2×2×2 mesh. Electrons that spread over more than a quarter of the atoms are the band's, and give no value. Atoms' shares and charges, lengths and harmonic wavenumbers are r²SCAN's. A free energy adds the ideal gas and three modes for each atom that comes or goes, and no other change in the film's vibrations or edges. To see whether the glass itself had relaxed, each full shell's form was undone, with any missing O put back in the best of up to 25 holes. A form one hop away wasn't, and may include such a gain. It's the end of one of the lowest few hops, and others may end lower. In, Ga and Zn count as bonded to O within 2.65, 2.35 and 2.5 Å, and to H within 2.45, 2.2 and 2.25. A bond to O is broken or made if it passes that by 0.15 Å on both sides. Coordinates are in Å from the O, the vacant site, the H or the middle of two H.", "film's_making": "The film is modelled by 8 cubic, periodic and stoichiometric cells of 168 atoms, with no surface and no hydrogen of their own. A learned potential cooled each from a melt, at 10 K/ps from 1,900 to 700 K, at no pressure. r²SCAN relaxed the cells to zero pressure, though a cube keeps a shear stress of about 1 GPa, and aged them: it put a vacancy (neutral, and +2) or a proton at each O, or a hydride beside each metal atom, relaxed, undid that and relaxed again, and kept any form that was over 0.04 eV lower with no O–O or metal–metal bond. A wider search can still find lower ones. A sputtered or ALD film isn't made so, and its structure may differ.", "known_errors": "At 34 sites r²SCAN's search was repeated with twice the effort and another seed. Of their 60 forms, 49 kept their energy within 0.05 eV. Seven came out lower, by up to 0.4 eV (about 30% of r²SCAN's gap), and four higher, by up to 0.75. Forms in five compositions were relaxed again in cells eight times as large, in r²SCAN at the lower cutoff and with no new search. Some bare vacancies then gave their electrons to the band, and fell by 0.4 to 1.5 eV (30% of r²SCAN's gap or more), so the small cell can hold forms that a film wouldn't. They were all three neutral ones whose filled level lay within 0.3 eV of the conduction edge, three of 13 from there to 0.7, and seven of nine at +1 within 0.6, but none of 13 deeper forms. With electrons kept at the defect, 39 levels moved by 0.05 eV (root mean square; 4% of that gap), and 81 formation energies by 0.06, but 20 others, in which more than five atoms move over 0.5 Å, by 0.18 (15%). At the same structures, 16 r²SCAN levels differed in VASP by 0.04 eV, and 40 formation energies by 0.07 (root mean squares; 3 and 5% of the gap). From each method's conduction edge, 29 levels lay on average 0.57 eV higher in r²SCAN than in the RPA with G₀W₀'s edge, and 0.40 higher in HSE06 (19 and 14% of G₀W₀'s gap). DD-PBE0's and HISS's differed from the RPA's by 2 and 5% of it (root mean squares), though their gaps are 17% wider. Where the ionised vacancy barely stays at its site, how far it settles depends on the search. ", "lab_check": "We found no measured thermodynamic level or formation energy of this defect in an amorphous film, so those and their trends with composition are unchecked. In crystalline ZnO, each method makes the vacancy deep, with no stable +1 charge, as is observed. Its filled level's depth there was 32% (1.0 eV) less than its absorption peak's energy in HSE06, which misses our bar of 0.8 eV, and 9 to 11% less in DD-PBE0 and HISS. With no bar set, 53 neutral vacancies' filled levels in amorphous InGaZnO₄ were compared with the mean optical depths of states in two sorts of transistor, which were put down to vacancies only by comparison with DFT. On average HSE06's were 17 and 31% too shallow, DD-PBE0's 36 and 13% too deep, and HISS's within 15%. HSE06's gap of amorphous InGaZnO₄ is 21% under measured ones, and DD-PBE0's and HISS's are 8 to 9% over.", "cell": {"atoms": "In12 Ga36 Zn24 O96", "side_Å": 12.78, "film's_density_g/cm³": 5.48}, "site": "cell 3, site 142 (In2GaZn), an O that was chosen at random, apart from its cell's others", "that_O_in_the_perfect_film": {"its_metals_(and_how_many_O_each_has)": "Ga at 1.85 Å (4 O), In at 2.06 Å (5 O), In at 2.12 Å (5 O), Zn at 2.47 Å (5 O)", "Bader_charge_e": -1.31, "electron's_potential_energy_over_the_mean_at_O_eV": -0.04, "atoms_within_3.5_Å_xyz": "O 0.00 0.00 0.00; Ga -0.81 -1.65 -0.20; In 1.58 0.64 -1.17; In -0.45 0.90 1.87; Zn -2.17 0.79 -0.88; O -1.46 2.24 0.30; O -2.54 -0.99 -0.16; O 2.14 -2.07 -0.41; O -0.43 -2.74 1.22; O 0.86 2.64 -1.36; O 3.06 0.43 0.25; O -0.49 -2.50 -1.78; O -2.16 -0.12 2.49; O -1.86 0.28 -2.72; O 0.99 -0.06 3.19; O 1.12 2.36 2.15; O 1.03 0.50 -3.19"}, "cell's_gap_eV": {"r²SCAN": 1.78, "HSE06": 2.94, "DD-PBE0": 4.08, "HISS": 3.87, "HSE06, relaxed": 3.0}, "calculated_static_permittivity_in_the_correction": 11.3, "charges": [{"charge": "+2", "starting_structures": "30, of which 12 went to another place or bonding", "film's_change": {"furthest_move": "O by 1.49 Å", "move_over_0.5_Å": "9 O, 2 In, 3 Zn and 2 Ga", "bonds_broken": "4 In–O, 3 Ga–O and 5 Zn–O", "bonds_made": "6 In–O, 5 Ga–O and 2 Zn–O"}, "atoms_within_3.5_Å_xyz": "O 0.90 -1.42 -0.88; Ga -0.78 -1.93 -0.31; In 1.83 0.47 -1.31; O -2.26 -0.91 -0.04; O -1.39 2.04 0.44; Zn -2.24 0.83 -0.85; In -0.64 1.05 2.36; O 0.93 2.43 -1.19; O 2.88 0.43 0.50; O -0.49 -2.81 1.26; O -1.95 0.28 -2.69; O 1.02 2.34 2.21; O 1.04 -0.08 3.21; O -2.14 -0.31 2.68", "formation_energy_eV": {"r²SCAN": 4.07, "HSE06": 4.52, "DD-PBE0": 5.59, "HISS": 5.74, "HSE06, relaxed": 4.6}, "of_which_the_images'_correction_in_r²SCAN_eV": 0.36, "a_lower_form_one_hop_away": {"hop": "the vacancy moves", "barrier_in_r²SCAN_eV": 1.05, "formation_energy_eV": {"r²SCAN": 3.52, "HSE06": 3.85, "DD-PBE0": 4.9, "HISS": 5.09, "HSE06, relaxed": 3.9}}}, {"charge": "+1", "starting_structures": "3, of which 1 gave electrons to the conduction band", "trapped_electrons": {"of_the_highest_filled_level": "In with 3 O has 24% (and gains 0.48 e), Ga with 3 O has 13% (and gains 0.29 e)", "closest_of_those_metals": "In–Ga at 3.03 Å, against 3.45 in the perfect film"}, "film's_change": {"furthest_move": "Zn by 0.79 Å", "move_over_0.5_Å": "1 Zn", "bonds_broken": "1 Zn–O", "bonds_made": "1 In–O and 1 Zn–O"}, "trapped_electrons'_Kohn–Sham_level_eV": {"r²SCAN": -1.61, "HSE06": -2.37, "DD-PBE0": -3.42, "HISS": -3.1, "HSE06, relaxed": -2.3}, "formation_energy_eV": {"r²SCAN": 4.73, "HSE06": 4.91, "DD-PBE0": 5.48, "HISS": 5.76, "HSE06, relaxed": 4.95}, "of_which_the_images'_correction_in_r²SCAN_eV": 0.14}, {"charge": "0", "starting_structures": "33, of which 2 gave electrons to the conduction band", "trapped_electrons": {"of_the_highest_filled_level": "In with 3 O has 20% (and gains 0.73 e), Ga with 3 O has 13% (and gains 0.46 e)", "closest_of_those_metals": "In–Ga at 2.67 Å, against 3.45 in the perfect film"}, "film's_change": {"furthest_move": "Zn by 0.81 Å", "move_over_0.5_Å": "1 Zn and 1 In", "bonds_broken": "1 Zn–O", "bonds_made": "1 In–O and 1 Zn–O"}, "atoms_within_3.5_Å_xyz": "In 1.03 0.51 -0.87; Ga -0.63 -1.46 -0.17; In -0.63 1.08 2.14; O -2.38 -0.88 -0.05; Zn -2.28 0.82 -0.91; O -1.42 2.18 0.30; O -0.38 -2.65 1.22; O 2.93 0.56 0.07; O 2.16 -2.09 -0.38; O 0.84 2.61 -1.32; O -0.51 -2.51 -1.70; O -1.87 0.28 -2.71; O 1.05 0.53 -3.10; O 0.95 -0.04 3.19; O 1.07 2.37 2.18; O -2.22 -0.13 2.58", "trapped_electrons'_Kohn–Sham_level_eV": {"r²SCAN": -1.44, "HSE06": -2.2, "DD-PBE0": -3.23, "HISS": -2.87, "HSE06, relaxed": -2.21}, "formation_energy_eV": {"r²SCAN": 3.55, "HSE06": 3.34, "DD-PBE0": 3.42, "HISS": 3.72, "HSE06, relaxed": 3.35}, "a_lower_form_one_hop_away": {"hop": "the vacancy moves", "barrier_in_r²SCAN_eV": 0.96, "formation_energy_eV": {"r²SCAN": 3.06, "HSE06": 2.78, "DD-PBE0": 2.84, "HISS": 3.1, "HSE06, relaxed": 2.78}}}], "level_(+2/0)_from_the_conduction_edge_eV": {"r²SCAN": -0.26, "HSE06": -0.59, "DD-PBE0": -1.09, "HISS": -1.01, "HSE06, relaxed": -0.63}, "that_level_with_the_lower_forms_one_hop_away_eV": {"r²SCAN": -0.23, "HSE06": -0.54, "DD-PBE0": -1.03, "HISS": -1.0, "HSE06, relaxed": -0.56}, "stable_charge_at_the_conduction_edge,_before_any_hop": {"r²SCAN": "0", "HSE06": "0", "DD-PBE0": "0", "HISS": "0", "HSE06, relaxed": "0"}, "those_methods_agree_on_it": true, "levels_with_every_charge_at_the_chosen_site_eV": {"(+2/+1)": {"r²SCAN": 0.66, "HSE06": 0.39, "DD-PBE0": -0.1, "HISS": 0.01, "HSE06, relaxed": 0.35}, "(+1/0)": {"r²SCAN": -1.18, "HSE06": -1.57, "DD-PBE0": -2.07, "HISS": -2.03, "HSE06, relaxed": -1.6}}, "correlation_energy_U_there,_the_second_electron's_level_less_the_first's_eV": {"r²SCAN": -1.84, "HSE06": -1.96, "DD-PBE0": -1.96, "HISS": -2.05, "HSE06, relaxed": -1.95}, "notes": ["At charge +2, the film doesn't go back once the defect is undone, but in r²SCAN stays 0.60 eV over where it began.", "At charge +1, the program warns of unconfirmed_state in r²SCAN, HSE06, DD-PBE0 and relaxed HSE06."], "note_on_the_runs": "A run of rough relaxations has up to four, with the time of all and the steps of the longest.", "run_times": ["rough r²SCAN relaxations of a search, in our DFT code, 35 runs (167 to 168 atoms): 55 to 682 s each on 8 vCPUs (AMD EPYC, Intel Xeon).", "relaxations with a learned potential, and not DFT, 2 runs (167 atoms): 4 to 6 s each on one shared H100.", "r²SCAN relaxation and single point, in our DFT code, 5 runs (167 to 168 atoms): 214 to 578 s each on 8 vCPUs (AMD EPYC, Intel Xeon).", "single points in HSE06, DD-PBE0, HISS, with the search for lower states, in our DFT code, 4 runs (167 to 168 atoms): 39 to 184 s each on one H200.", "HSE06 relaxation and single point, in our DFT code, 4 runs (167 to 168 atoms): 19 to 73 s each on one H200.", "rough r²SCAN relaxations of a search, in our DFT code (167 atoms): 203 s on 4 vCPUs (AMD EPYC).", "the molecule O₂ in each method, in our DFT code (2 atoms): 68 s on one H200.", "r²SCAN force constants by finite differences, in our DFT code (168 atoms): 247 s on 8 vCPUs (AMD EPYC).", "single points in r²SCAN, HSE06, DD-PBE0, HISS, with the search for lower states, in our DFT code (168 atoms): 130 s on one H200.", "single points in HSE06, with the search for lower states, in our DFT code (168 atoms): 36 s on one H200."]}